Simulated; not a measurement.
{"formula": "Mg3WO6", "space_group": "R-3", "property": "Seebeck coefficient against doping and temperature", "of": {"carriers": "electrons"}, "method": {"name": "Boltzmann equation at a constant relaxation time, on HSE06's bands with spin–orbit coupling, as our own script fitted them to its levels and r²SCAN's", "program": "The DFT code and BoltzTraP2 26.3.1"}, "notes": ["BoltzTraP2 interpolated the bands from 124 k-points that symmetry leaves distinct, and misses further points near the edges by about 3 meV.", "Each mass is that of one parabolic band with as many electrons and the same conductivity or Seebeck coefficient.", "The values without an axis are for grains of all orientations side by side.", "While one sign of carrier conducts, the coefficient depends on how the relaxation time changes with energy, and not on its length. The second set of values has scattering in proportion to the density of states, which in doped crystals missed measurements by more, nearly always falling short, and sometimes had the wrong sign.", "Doping only moves the Fermi level in the static crystal's bands, which is crude at 10²¹ per cm³. Phonon drag and polarons are left out, and whether the crystal can be so doped or so heated isn't calculated.", "The remaining notes are on the crystal's structure and ground state.", "In a wide-gap oxide of Ti, V, Nb, Ta, Mo or W, the gap in r²SCAN is typically 0 to 15% below the measured edge of absorption, by our tests.", "With spin–orbit coupling a gap in r²SCAN is usually too narrow, so it needn't be nearer the real one than the gap without."], "caution": "Some of these results are doubtful; see the notes after them.", "structure": {"cell": {"a": 8.619, "c": 10.155}, "sites": [["Mg", "18f", 0.0423, 0.2698, 0.2075], ["W", "3a", 0, 0, 0], ["W", "3b", 0, 0, 0.5], ["O", "18f", 0.0211, 0.1862, 0.8859], ["O", "18f", 0.0248, 0.1979, 0.3974]], "relaxed_in": "r²SCAN", "starting_structure": "a calculated one from the Alexandria database"}, "values": {"net_doping_per_cm3": [1e+18, 1e+19, 1e+20, 1e+21], "seebeck_coefficient_microvolt_per_K": {"300 K": [-752, -554, -358, -174], "600 K": [-822, -623, -425, -228], "900 K": [-844, -645, -447, -247]}, "seebeck_coefficient_with_scattering_by_density_of_states_microvolt_per_K": {"300 K": [-664, -466, -271, -104], "600 K": [-785, -587, -390, -202], "900 K": [-830, -632, -433, -238]}, "seebeck_coefficient_by_axis_microvolt_per_K": {"a": {"300 K": [-743, -544, -348, -162], "600 K": [-809, -610, -412, -214], "900 K": [-833, -635, -436, -237]}, "c": {"300 K": [-768, -570, -374, -193], "600 K": [-840, -641, -443, -246], "900 K": [-856, -658, -459, -259]}}, "conductivity_over_relaxation_time_1e18_per_ohm_m_s": {"300 K": [0.006, 0.06, 0.59, 5.0], "600 K": [0.0036, 0.036, 0.36, 3.3], "900 K": [0.0027, 0.027, 0.26, 2.5]}, "conductivity_over_relaxation_time_by_axis_1e18_per_ohm_m_s": {"a": {"300 K": [0.0057, 0.057, 0.56, 4.6], "600 K": [0.0031, 0.031, 0.31, 2.8], "900 K": [0.0022, 0.022, 0.22, 2.0]}, "c": {"300 K": [0.0066, 0.066, 0.65, 5.7], "600 K": [0.0046, 0.046, 0.45, 4.3], "900 K": [0.0036, 0.036, 0.36, 3.5]}}, "fermi_level_above_the_conduction_band_bottom_eV": {"300 K": [-0.16, -0.1, -0.04, 0.02], "600 K": [-0.4, -0.28, -0.16, -0.03], "900 K": [-0.64, -0.46, -0.28, -0.1]}, "conductivity_mass_in_electron_masses": {"300 K": [4.7, 4.7, 4.8, 5.7], "600 K": [7.9, 7.9, 7.9, 8.5], "900 K": [11, 11, 11, 11]}, "seebeck_mass_in_electron_masses": {"300 K": [7.4, 7.4, 7.5, 7.6], "600 K": [6.4, 6.4, 6.3, 6.1], "900 K": [5.0, 5.0, 5.0, 4.8]}, "highest_power_factor_over_relaxation_time_1e10_W_per_m_K2_s": {"300 K": 15, "600 K": 17, "900 K": 15}, "doping_at_that_power_factor_per_cm3": {"300 K": 1e+21, "600 K": 1e+21, "900 K": 1e+21}, "seebeck_coefficient_at_that_power_factor_microvolt_per_K": {"300 K": -177, "600 K": -228, "900 K": -247}, "gap_of_these_bands_eV": 4.74}, "ground_state": {"method": "r²SCAN", "program": "dft", "energy_above_hull_meV_per_atom": 33, "magnetic_order": "none"}, "notes_on_the_results": {"notes": ["The bands are r²SCAN's, corrected by a fit to HSE06's own levels at 36 k-points. Near the edges the fit misses a point that is left out of it by about 2 meV, on average.", "The bands have a gap of 4.74 eV, against a gap of 3.66 eV in r²SCAN with spin–orbit coupling.", "Within 0.3 eV of their bottom, the conduction bands have minima at the zone-boundary point k = (0.5, 0.5, 0) (3 valleys), at Γ (one valley, 0.03 eV higher), at the zone-boundary point k = (0.5, 0.5, 0) (3 valleys, 0.07 eV higher) and at Γ (one valley, 0.25 eV higher). Here k is in the reciprocal axes of the conventional cell. Valleys with a barrier of under 15 meV between them count as one.", "The highest power factor is sought among the dopings of 10¹⁷ to 10²¹ per cm³ that give the coefficient the carriers' own sign, and leave the Fermi level within 0.5 eV of the gap. At 600 and 900 K it is still rising at one of those limits."], "on_the_method": {"known_error": "In our only tests with gaps over 1 eV in r²SCAN, on three oxides and TiCoSb, whose gaps reach 2.2 eV, it fell short of all 14 measured coefficients, typically by a third."}}, "run_times": {"this_property": ["r²SCAN+SOC single point with band energies, 5 runs (20 atoms, 54 k-points): from 11 s (bands at 6 k-points) to 30 s (bands at 54 k-points) on 16 vCPUs (AMD EPYC), summing to 99 s.", "Gaussian-process model of a hybrid's correction to the bands, 3 runs: 1 to 2 s each on 4 vCPUs (AMD EPYC), summing to 4 s.", "HSE06+SOC single point with band energies, 3 runs (20 atoms, 3×3×3 k-mesh, light settings): from 88 s to 2.1 min (both of those: bands at 9 k-points) on 32 vCPUs (AMD EPYC), summing to 5.2 min.", "BoltzTraP2, band interpolation and Boltzmann transport (20 atoms, 20 bands, 124 irreducible k-points): 5 s on 4 vCPUs (AMD EPYC).", "BoltzTraP2, band interpolation and search for valleys (20 atoms, 20 bands, 124 irreducible k-points): 3 s on 4 vCPUs (AMD EPYC).", "Together these used 3.2 vCPU-hours."]}}